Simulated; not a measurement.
{"formula": "C12H2AgBr2N4", "space_group": "P-1", "property": "refractive index and optical absorption", "method": {"name": "r²SCAN+rVV10 by independent particles, moved to HSE06's gap, without excitons, local fields, phonons or spin–orbit coupling", "program": "dft", "known_error": "In our tests on 54 crystals with direct gaps over 1.2 eV, it missed the refractive index measured below the gap by 3% on average, while Abbe numbers were about a quarter too high, and absorption near the edge was often only half the measured."}, "notes": ["Local fields, which are strong in a molecule or a molecular ion, would lower the index most along its bonds, and can halve the birefringence.", "The onsets share the error of HSE06's gap. In our tests on 80 compounds of Cu or Ag, HSE06 missed the measured gap by 0.35 eV on average, and was usually too narrow.", "Coordinates of k are in the reciprocal axes of the conventional cell.", "The remaining notes are on the crystal's structure and ground state.", "r²SCAN+rVV10 puts Cu's and Ag's filled d levels too high, so such a compound's gap is typically 0.6 to 1.1 eV too narrow, and can close."], "caution": "Some of these results are doubtful; see the notes after them.", "structure": {"cell": {"a": 7.185, "b": 7.713, "c": 11.509, "alpha": 84.25, "beta": 74.06, "gamma": 65.34}, "sites": [["Ag", "2i", 0.2249, 0.0094, 0.0152], ["C", "2i", 0.139, 0.6895, 0.7882], ["C", "2i", 0.1743, 0.5142, 0.7413], ["C", "2i", 0.18, 0.3743, 0.8301], ["C", "2i", 0.2118, 0.4925, 0.614], ["C", "2i", 0.2217, 0.6475, 0.5388], ["C", "2i", 0.2438, 0.3275, 0.5529], ["C", "2i", 0.2575, 0.6408, 0.4159], ["C", "2i", 0.275, 0.3224, 0.4301], ["C", "2i", 0.2804, 0.4785, 0.3552], ["C", "2i", 0.2941, 0.6041, 0.1426], ["C", "2i", 0.3071, 0.4598, 0.2285], ["C", "2i", 0.3496, 0.2833, 0.1798], ["N", "2i", 0.1062, 0.8354, 0.8283], ["N", "2i", 0.1806, 0.2723, 0.9114], ["N", "2i", 0.2812, 0.7154, 0.066], ["N", "2i", 0.3897, 0.1367, 0.1375], ["H", "2i", 0.2039, 0.7757, 0.5799], ["H", "2i", 0.295, 0.1935, 0.3889], ["Br", "2i", 0.2393, 0.1072, 0.6388], ["Br", "2i", 0.2859, 0.8535, 0.3298]], "relaxed_in": "r²SCAN+rVV10", "starting_structure": "a measured one from the Crystallography Open Database"}, "values": {"refractive_index_at_long_wavelengths": 2.88, "electronic_permittivity": 8.56, "refractive_index_at_589_nm": 1.59, "refractive_index_at_589_nm_by_polarisation": {"at 6° from c": 0.82, "nearly perpendicular to the bc plane": 1.42, "at 12° from b": 2.51}, "birefringence_at_long_wavelengths": 1.201, "birefringence_at_589_nm": 1.694, "abbe_number": null, "onset_of_direct_absorption_at_1_per_μm_eV": 0.66, "onset_above_band_gap_eV": 0.1, "onset_of_direct_absorption_at_10_per_μm_eV": 0.71, "direct_absorption_at_589_nm_per_μm": 2.3, "efficiency_of_an_ideal_solar_cell_0.5_μm_thick_by_direct_absorption_percent": 15.3}, "ground_state": {"method": "r²SCAN+rVV10", "program": "dft", "energy_above_hull_meV_per_atom": 478, "magnetic_order": "none"}, "notes_on_the_results": {"notes": ["Every transition is moved up by 0.19 eV, which makes the least direct gap 0.66 eV, as in HSE06. The band gap in HSE06 is 0.55 eV, and without phonons nothing is absorbed between the two.", "The transition across r²SCAN+rVV10's least direct gap, at the zone-boundary point k = (0.5, 0, 0), is weak: its Kane energy 2|p|²/m is 0.16 eV, as a mean over polarisations. The first transition at that point whose mean Kane energy is 1 eV or more lies 2.31 eV higher. But absorption is strong just above that gap, so the transition across the least direct gap doesn't describe the edge.", "Some polarisation reaches 1 per μm at 0.66 eV, and at 1.18 eV all of them do, a spread of 0.52 eV. The first polarisation lies at 10° from a and the last at 39° from b, 78° apart. In between, the strongest absorption falls back to 0.06 per μm, at 1.02 eV.", "Up to 8 eV, the mean ε₂, smoothed, has 6 peaks, of which the lowest in energy and the most prominent are 6.7 at 0.7 eV, 11 at 1.2 eV, 3.8 at 3.3 eV and 4.9 at 4.8 eV.", "Light of 589 nm lies above the direct gap, so the index there is the real part of a complex one, which we haven't tested and which can change fast with the wavelength. The mean index rises by 0.7301 from 656 to 486 nm, for an Abbe number of 0.8, which doesn't count, since the crystal absorbs at or near those wavelengths.", "The mean indices, the absorption, its onsets and the efficiency are from n and k averaged over the three principal polarisations, whose permittivities are the eigenvalues of the complex tensor. The electronic permittivity is the mean of those eigenvalues in the static limit, and so needn't be the mean index squared. At 589 nm the three polarisations have indices of 0.82, 1.42 and 2.51, and coefficients 4πk/λ of 4.9, 0.27 and 1.6 per μm. The onsets that are given for single polarisations are for linear ones, which needn't be these. Where the polarisations differ much, a real film or powder can be far from their mean, depending on its grains' size and orientation.", "Sunlight (AM1.5G) offers 64.6 mA/cm² above the band gap of 0.55 eV, of which a film 500 nm thick on a mirror, with no reflection at its front, absorbs 57.8 by direct transitions. With only the radiative loss of a perfect absorber with that gap, a film's efficiency would be 15.3%.", "At photon energies where a polarisation has a negative ε₁ and an ε₂ under 0.05, it reflects light and hardly absorbs it, so its k counts as zero in the absorption, the onsets and the efficiency."]}, "run_times": {"this_property": ["HSE06 single point with band energies (42 atoms, 24 k-points, bands at 6 k-points): 63 s on 32 vCPUs (AMD EPYC).", "HSE06 single point (42 atoms, 24 k-points): 4.5 min on 32 vCPUs (AMD EPYC).", "r²SCAN+rVV10 single point with independent-particle optics, 2 runs (42 atoms, 60 k-points): 38 s (1 k-point for the optics, 48 empty bands) and 27 min (121 empty bands) on 16 vCPUs (AMD EPYC).", "Together these used 10 vCPU-hours."]}}